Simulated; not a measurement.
{"formula": "In2S3", "space_group": "R-3c", "property": "band gap under pressure", "method": {"name": "r²SCAN, from cells of slightly less and more volume with the shape and atoms relaxed, at 0 K", "program": "dft", "known_error": "In our tests of r²SCAN on nine mostly stiff crystals without moments, the gap's dE/d ln V was on average 1.0 eV from the measured one and its dE/dP 7 meV per GPa, though a soft crystal's error per GPa can be many times that."}, "notes": ["The remaining notes are on the crystal's structure and ground state.", "The measured crystal that matches it was made under high pressure, and may be only metastable at normal pressure.", "A real form can lie above another if it is made at high pressure or temperature. DFT can also misrank two forms, as r²SCAN puts rutile above anatase, and hcp Co above bcc."], "values": {"gap_slope_with_pressure_meV_per_GPa": 93.0, "gap_slope_with_log_volume_eV": -7.69, "least_direct_gap_slope_with_log_volume_eV": -8.24, "hydrostatic_bulk_modulus_GPa": 82.7}, "measured": ["Measured on In2S3 (I41/amd): bulk modulus 63 GPa (powder, high-pressure X-ray diffraction).", "Measured on In2S3 (I41/amd): bulk modulus 57 GPa (powder, 300 K, synchrotron X-ray diffraction in a diamond anvil cell).", "Measured on In2S3 (spinel, Fd-3m): pressure slope of the gap 76 meV/GPa (298 K, indirect gap, optical absorption)."], "structure": {"cell": {"a": 6.601, "c": 17.728}, "sites": [["In", "12c", 0, 0, 0.1455], ["S", "18e", 0.2995, 0, 0.25]], "relaxed_in": "r²SCAN", "starting_structure": "a measured one from the Crystallography Open Database"}, "ground_state": {"method": "r²SCAN", "program": "dft", "energy_above_hull_meV_per_atom": 21, "band_gap_eV": 1.01, "magnetic_order": "none"}, "notes_on_the_results": {"notes": ["With 2% less and more volume (steps of 0.02 in ln V), and the shape and atoms relaxed, the pressure changes by +1.73 and −1.58 GPa, which is a bulk modulus of 82.7 GPa. Each 1% of volume changes a by 0.29% and c by 0.41%.", "The r²SCAN gap changes by +156 meV when squeezed and by −152 meV when stretched, so dE/d ln V is −7.69 eV and dE/dP is 93.0 meV per GPa.", "The least direct gap changes by +167 meV when squeezed and by −163 meV when stretched, so its dE/d ln V is −8.24 eV and its dE/dP is 99.7 meV per GPa.", "The remaining notes are on the crystal's structure and ground state.", "The crystal lies 21 meV per atom above another structure of this formula, a measured one (COD 4000813) in space group I4_1/amd.", "At its size, the gap in r²SCAN is typically 20 to 40% too narrow, by our tests, and can be under half the real one."]}, "run_times": {"this_property": ["r²SCAN relaxation in a fixed cell, 5 runs (10 atoms, 6×6×6 k-mesh): from 3 s (1 step) to 15 s (5 steps) on 16 vCPUs, summing to 38 s.", "r²SCAN single point with band energies, 3 runs (10 atoms, bands at 27 k-points): from 9 s (50 k-points) to 10 s (100 k-points) on 4 vCPUs (AMD EPYC), summing to 28 s.", "Together these used 12 vCPU-minutes."]}}